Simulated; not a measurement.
{"formula": "SrPdSn", "space_group": "P-62m", "property": "optical response and colour of a metal", "method": {"name": "r²SCAN", "program": "dft", "known_error": "In our tests on 21 metals, its reflectance near 633 nm missed the measured one by 4 percentage points in the median, but by 19 to 28 in copper, TiN and AuAl₂, and in an earlier test by 38 in VN."}, "notes": ["The spectrum is that of independent particles, without local fields or spin–orbit coupling. The free electrons' damping isn't calculated, but taken as 0.1 eV. The transitions between bands are smeared by 0.1 eV, and their lifetimes, which would smooth peaks and dips, are left out.", "A reflectance is a flat surface's at normal incidence, and the colour is that of its mirror reflection in daylight. They and ε are means over polarisations. The film is free-standing and has that mean ε, and the sunlight is AM1.5G. The sphere is far smaller than the wavelength, and a value for a range is a mean over photon energy.", "The lowest plasmon is taken as the first energy at which ε₁ rises through zero with an ε₂ under 2, or under 5 if that zero is sharp. The strongest peak of energy loss can lie far higher. Over 8 eV ε₁ often grazes zero, so the plasmon can be many eV wide, and another zero could have counted. Its energy hasn't been tested against measurement."], "values": {"unscreened_plasma_energy_of_free_electrons_eV": 3.84, "least_unscreened_plasma_energy_over_polarisations_eV": 3.41, "polarisation_of_plasmon_and_onset": "across c", "lowest_plasmon_eV": 12.04, "interband_onset_eV": null, "reflectance_percent": {"450 nm": 43, "550 nm": 53, "633 nm": 53, "650 nm": 51}, "permittivity_at_633_nm": {"ε1": -2.2, "ε2": 18}, "interband_ε2": {"0.5 eV": 22, "0.75 eV": 35, "1 eV": 33, "1.25 eV": 20, "1.5 eV": 17, "2 eV": 17, "3 eV": 9.8, "5 eV": 6.3}, "plasmonic_quality_−ε1/ε2_at_633_nm": 0.13, "colour_CIELAB": {"L*": 77, "a*": -2, "b*": 9, "C*": 9}, "sunlight_absorbed_by_an_opaque_piece_percent": 45, "daylight_through_a_10_nm_film_percent": 34, "width_of_hyperbolic_range_eV": 0.0, "absorption_of_a_small_sphere_in_water_um2_per_um3": {"400 to 700 nm": 22, "700 to 1350 nm": 6.8}, "mean_interband_ε2_from_800_to_2500_nm": 26}, "structure": {"cell": {"a": 7.631, "c": 4.374}, "sites": [["Sr", "3f", 0.4143, 0, 0], ["Pd", "1a", 0, 0, 0], ["Pd", "2d", "1/3", "2/3", 0.5], ["Sn", "3g", 0.7568, 0, 0.5]], "relaxed_in": "r²SCAN", "starting_structure": "a calculated one from the Alexandria database"}, "ground_state": {"method": "r²SCAN", "program": "dft", "energy_above_hull_meV_per_atom": 57, "magnetic_order": "none"}, "notes_on_the_results": {"notes": ["The free electrons' plasma energy is 3.84 eV (4.0 across c and 3.4 along c). The plasmon is given for light polarised across c, where the crystal conducts best. That polarisation's ε₁ first rises through zero at 0.67 eV, but with an ε₂ of 36 that is too damped to count as a plasmon. The lowest zero that is sharp, or has little loss, is the plasmon at 12.04 eV.", "Up to 8 eV, the mean ε₂ of the transitions between bands has a local peak of 43 at 0.9 eV. For light polarised across c, the ε₂ of the transitions between bands is already over 1 at 0.3 eV, the lowest energy that is looked at, so no onset is given. A clear window, in which it stays under 1 just above the plasmon, is looked for only where the plasmon lies under 5 eV.", "At 633 nm, by axis, ε is −4.2 + 21i across c and 1.6 + 11i along c. Depending on the polarisation, it reflects 59% across c and 41% along c, a contrast of 17 points by the unrounded values.", "The absorption of a small sphere of it in water has no strong, clear peak between 0.5 and 5 eV, but rises to 78 μm² per μm³ by 5 eV. The sphere's plasmon needs ε₁ near −3.5 and a small ε₂.", "From 1.13 eV to 3.21 eV, ε₁ is negative for one polarisation and positive for another, and that is the widest of several such stretches. But to count as hyperbolic it has to be larger in size than ε₂ in both, and no such range is 0.05 eV wide. Within that stretch it comes nearest at 2.36 eV, where ε is −7.4 + 10i across c and 5.6 + 7.4i along c.", "The remaining notes are on the crystal's structure and ground state.", "The crystal lies 57 meV per atom above another structure of this formula, one from Alexandria in space group P2_1/c."]}, "run_times": {"this_property": ["r²SCAN single point with independent-particle optics (9 atoms, 360 k-points, 157 bands, k·p interpolation between the k-points): 3.0 min on 4 vCPUs (Intel Xeon)."]}}